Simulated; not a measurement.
{"formula": "Sr2VMoO6", "space_group": "Cmme", "property": "Bader charges", "method": {"name": "r²SCAN+U (U = 1 eV on V and 2.7 eV on Mo), with Bader's analysis of the density", "program": "our DFT code", "known_error": "In our tests on over 100 crystals, our DFT code's and VASP's mean charges of an element differed by 0.01 e in the median, and by about 0.3 e at most, in perchlorates, where our DFT code's match a calculation with all the electrons."}, "notes": ["Sites are numbered by element in the order of the structure's list, and are given only where an element's atoms differ by 0.05 e or more.", "A Bader charge is not an oxidation state: in a salt it's usually smaller, and in an alloy it also counts how the atoms share the space.", "Our own script averages the atoms' charges, and gives any maximum of the density on a bond between two like atoms of a non-metal or metalloid to those atoms.", "The remaining notes are on the crystal's structure and ground state.", "In r²SCAN+U, our DFT code puts Mo₂O₃, of which our lists have no measured sample, 0.2 eV per Mo below a mixture of Mo and MoO₂, with the metal at its fitted energy. VASP, whose U acts on other orbitals, puts it 0.1 eV above. So the energy of a reaction in which trivalent Mo changes its valence is unsure by a few tenths of an eV per Mo, which can bear on the energy above the hull.", "The gap in r²SCAN+U may be too narrow, but a U on Mo or W can also open a gap in a crystal that is really a metal.", "r²SCAN+U can choose the wrong magnetic order, or give one to a crystal that really has none.", "A U can give moments to a compound with one d electron that really has none, as it does the metal SrVO₃, and VO₂, whose ions really pair.", "With a U, an order of the d orbitals can distort a crystal far more than it really does."], "caution": "The crystal's structure or ground state is in some doubt; see the notes after the results.", "structure": {"cell": {"a": 7.884, "b": 7.928, "c": 7.79}, "sites": [["Sr", "8n", 0.2499, 0.25, 0.2309], ["V", "4c", 0, 0, 0], ["Mo", "4d", 0, 0, 0.5], ["O", "4a", 0.25, 0, 0], ["O", "4b", 0.25, 0, 0.5], ["O", "4g", 0, 0.25, 0.5328], ["O", "4g", 0, 0.25, 0.9793], ["O", "8m", 0, 0.0237, 0.2395]], "relaxed_in": "r²SCAN+U (U = 1 eV on V and 2.7 eV on Mo)", "starting_structure": "a calculated one from the Materials Project"}, "values": {"mean_charges_e": {"Sr": 1.63, "V": 2.18, "Mo": 2.38, "O": -1.3}, "charges_of_unlike_sites_e": {"O1": -1.33, "O2": -1.27, "O3": -1.3, "O4": -1.34, "O5": -1.28}, "mean_basin_volumes_Å3": {"Sr": 15.6, "V": 6.8, "Mo": 9.9, "O": 12.3}}, "ground_state": {"method": "r²SCAN+U", "program": "our DFT code", "energy_above_hull_meV_per_atom": 19, "magnetic_order": "antiferromagnetic"}, "notes_on_the_results": {"notes": ["The remaining notes are on the crystal's structure and ground state.", "The crystal's relaxation began in space group Pmna with 20 atoms in the primitive cell, and didn't keep that symmetry.", "Another structure of this formula, one built by analogy with a form of Sr₂MnMoO₆, in space group I4/m, lies 12 meV per atom below the crystal.", "The lowest calculated mixture of competing phases rests on the fitted energy of Mo, with which that metal's compounds are usually off by 0.1 eV for each of its atoms, and seldom by over 0.3. Alloys and other metal-rich compounds of Mo are left out in r²SCAN+U, and one of them might lower the mixture."]}, "run_times": {"this_property": ["Our DFT code, r²SCAN+U single point with Bader charges (40 atoms, 96 k-points, spin-polarised): 90 s on 16 vCPUs (AMD EPYC)."]}}